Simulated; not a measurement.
{"formula": "ZrSnS3", "space_group": "P2_1/m", "property": "band gap", "method": {"name": "HSE06, without phonons or spin–orbit coupling, but for the values that name the coupling", "program": "dft", "known_error": "In our tests on 27 semiconductors to which it gave under 1 eV, HSE06 missed the measured gap by 0.2 eV on average."}, "notes": ["The change that spin–orbit coupling makes to the gap is from HSE06 made self-consistent with it.", "Coordinates of k are in the reciprocal axes of the conventional cell."], "structure": {"cell": {"a": 7.215, "b": 3.723, "c": 8.948, "beta": 92.67}, "sites": [["Zr", "2e", 0.0651, 0.25, 0.1909], ["Sn", "2e", 0.4548, 0.25, 0.8016], ["S", "2e", 0.0917, 0.25, 0.6732], ["S", "2e", 0.3743, 0.25, 0.3418], ["S", "2e", 0.7973, 0.25, 0.9804]], "relaxed_in": "r²SCAN+rVV10", "starting_structure": "a calculated one from the Alexandria database"}, "values": {"band_gap_eV": 0.59, "gap_type": "indirect", "valence_top_at": "zone-boundary point k = (0.5, 0, 0)", "conduction_bottom_at": "Γ", "least_direct_gap_eV": 0.81, "least_direct_gap_at": "zone-boundary point k = (0.5, 0, 0)", "band_gap_with_spin_orbit_eV": 0.59, "least_direct_gap_with_spin_orbit_eV": 0.81}, "measured": ["Measured on ZrSnS3 (Pnma): band gap 1.21 eV (powder, optical measurement).", "Measured on ZrSnS3 (Pnma): band gap 1.16 eV (powder, optical measurement)."], "ground_state": {"method": "r²SCAN+rVV10", "program": "dft", "energy_above_hull_meV_per_atom": 80, "band_gap_eV": 0.28, "band_gap_with_spin_orbit_eV": 0.28, "magnetic_order": "none"}, "notes_on_the_results": {"notes": ["The remaining notes are on the crystal's structure and ground state.", "The crystal lies 80 meV per atom above another structure of this formula, a measured one (COD 2001131) in space group Pnma."]}, "run_times": {"this_property": ["HSE06 single point with band energies, 3 runs (10 atoms): from 8 s (18 k-points, bands at 1 k-point) to 24 s (72 k-points, bands at 6 k-points) on 16 vCPUs (AMD EPYC), summing to 54 s.", "HSE06+SOC single point with band energies (10 atoms, 18 k-points, bands at 1 k-point): 47 s on 16 vCPUs (AMD EPYC).", "Together these used 27 vCPU-minutes."]}}